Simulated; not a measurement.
{"formula": "Co3InSnS2", "space_group": "R-3m", "property": "surface energy and band edges", "of": {"face": "(0 0 0 1)", "terminations": ["In, with S at 0.74 Å beneath it as cut", "S, with Co3Sn at 1.52 Å beneath it as cut"]}, "method": {"name": "r²SCAN on a slab, with HSE06 for the band edges that are marked so", "program": "dft", "known_error": "In our tests on ten faces, ionisation energies were on average 0.4 eV off in HSE06 and 0.8 in r²SCAN, and up to 1.1 and 1.7 too low (MgO), and seven faces' affinities 0.3 and 0.4 eV off on average, and up to 0.9 and 1.2; the surface energy is untested."}, "notes": ["The slab has no spin, so any moment that Co would take up at the face is left out.", "The band edges given are the crystal's own.", "The surface stress is rough: in our test on one face of a metal, it went from 0.8 to 1.9 N/m with the mesh and the thickness.", "The cut breaks 12.6 Co–In (2.72 Å), 12.6 In–S (3.12 Å) and 8.4 Sn–S (2.99 Å) bonds per nm², for the two new faces together.", "The slab's two sides differ, so its energy and stress are their means, and any pair of numbers is in the order of the terminations.", "The slab is bare and stoichiometric. A learned potential (PET-OMat) chose its cut and starting positions, from which r²SCAN relaxed it, with its middle held. A reconstruction may have been missed.", "The values leave out spin–orbit coupling.", "The remaining notes are on the crystal's structure and ground state.", "r²SCAN puts the magnetic metals Cr, Fe and Co too low in energy beside many of their compounds, so this crystal's energy above the hull may be too high."], "caution": "Some of these results are doubtful; see the notes after them.", "values": {"mean_surface_energy_J_per_m2": 0.98, "ionisation_energy_eV": [4.94, 5.5], "electron_affinity_eV": [4.68, 5.25], "ionisation_energy_hse06_eV": [5.13, 5.95], "electron_affinity_hse06_eV": [4.41, 5.23], "work_function_eV": [4.87, 5.44], "mean_tensile_surface_stress_averaged_over_directions_N_per_m": 0.9, "outer_atoms_move_out_from_slab_middle_A": [{"In": 0.1}, {"S": -0.02}]}, "structure": {"cell": {"a": 5.252, "c": 13.528}, "sites": [["Co", "9d", 0.5, 0, 0.5], ["In", "3a", 0, 0, 0], ["Sn", "3b", 0, 0, 0.5], ["S", "6c", 0, 0, 0.279]], "relaxed_in": "r²SCAN", "starting_structure": "a calculated one from the Materials Project", "slab": {"atoms": 42, "thickness_A": 27.1, "surface_cell": {"a": 5.25, "b": 5.25, "gamma": 120.0}}}, "ground_state": {"method": "r²SCAN", "program": "dft", "energy_above_hull_meV_per_atom": 34, "magnetic_order": "none"}, "notes_on_the_results": {"notes": ["The slab has no gap, because its faces have states of their own or charge passes between them. Moments or a larger reconstruction could open a gap and lower the energy.", "HSE06 was run on a mesh that is coarse for a slab with no gap, so its band edges are less sure.", "Another cut of this face gives 0.92 J/m².", "The remaining notes are on the crystal's structure and ground state.", "In r²SCAN, a gap as narrow as this crystal's is often half the real one, or less."]}, "run_times": {"this_property": ["The learned potential PET-OMat, first guess at the structure, which DFT may not use (7 atoms): 10 s on 4 vCPUs (AMD EPYC).", "The learned potential PET-OMat, screening and relaxations of candidate slabs, 3 runs (at most 128 atoms): from 60 s (1 face) to 2.7 min (12 faces) on 16 vCPUs, summing to 5.1 min.", "r²SCAN single point, 18 runs: from 24 s (35 atoms, 16 k-points, cell with vacuum) to 6.3 min (112 atoms, 44 k-points, cell with vacuum) on 16 vCPUs (AMD EPYC), summing to 35 min.", "r²SCAN single point, 10 runs: from 8 s (7 atoms, 288 k-points) to 2.0 min (28 atoms, 121 k-points, cell with vacuum) on 4 vCPUs, summing to 8.3 min.", "r²SCAN single point (84 atoms, 24 k-points, cell with vacuum): 5 s on one H100 GPU.", "r²SCAN relaxation in a fixed cell, 2 runs (28 atoms, cell with vacuum, 4 steps): 36 s (25 k-points) and 5.3 min (49 k-points) on 4 vCPUs.", "r²SCAN relaxation in a fixed cell, 12 runs (cell with vacuum): from 42 s (28 atoms, 25 k-points, 5 steps) to 4.0 min (112 atoms, 21 k-points, 6 steps) on 16 vCPUs (AMD EPYC), summing to 19 min.", "HSE06 single point with band energies, 2 runs (7 atoms, 5×5×5 k-mesh): 18 s (bands at 5 k-points) and 32 s (bands at 3 k-points) on 16 vCPUs.", "HSE06 single point, 5 runs: from 13 s (7 atoms, 5×5×5 k-mesh) to 3.5 h (56 atoms, 8 k-points, cell with vacuum) on 16 vCPUs (AMD EPYC), summing to 5.8 h.", "r²SCAN single point with band energies, 2 runs (7 atoms, bands at 1 k-point): 6 s (6×6×6 k-mesh) and 8 s (5×5×5 k-mesh) on 4 vCPUs.", "r²SCAN single point with band energies, 3 runs (bands at 18 k-points, cell with vacuum): from 3.5 min (84 atoms, 24 k-points) to 6.6 min (112 atoms, 44 k-points) on 16 vCPUs (AMD EPYC), summing to 15 min.", "HSE06 single point, with its SCF unconverged (70 atoms, 8 k-points, cell with vacuum): 8.9 min on 32 vCPUs (AMD EPYC).", "HSE06 single point, unfinished (70 atoms, 8 k-points, cell with vacuum): 5.0 h on 32 vCPUs (AMD EPYC).", "Together these used 279 vCPU-hours and 5 s of an H100.", "These runs were for 5 cuts of its faces together."]}}